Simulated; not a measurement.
{"formula": "BaIr2B2", "space_group": "I4/mmm", "property": "surface energy and work function", "of": {"face": "(1 0 3)", "termination": "half a plane of Ba, with B at 0.13 Å beneath it as cut"}, "method": {"name": "r²SCAN on a slab", "program": "dft", "known_error": "In our r²SCAN tests, work functions were 0.2 eV too low on average and up to 0.7 (37 faces of 16 crystals), and five elements' mean surface energies within 21% of measurement; compounds' are untested."}, "notes": ["Those differ slightly, which adds to the error of any difference between the runs, and can by itself fail a check.", "The surface stress is rough: in our test on one face of a metal, it went from 0.8 to 1.9 N/m with the mesh and the thickness.", "The cut leaves half of one plane on each side, and a face that ends in a whole plane can have very different values.", "The slab is bare and stoichiometric. A learned potential (PET-OMat) chose its cut and starting positions, from which r²SCAN relaxed it. A reconstruction may have been missed, and no other thickness was tried.", "The values leave out spin–orbit coupling."], "structure": {"cell": {"a": 3.936, "c": 11.466}, "sites": [["Ba", "2a", 0, 0, 0], ["Ir", "4d", 0, 0.5, 0.25], ["B", "4e", 0, 0, 0.3174]], "relaxed_in": "r²SCAN", "starting_structure": "a calculated one from the Materials Project", "slab": {"atoms": 60, "thickness_A": 16.5, "surface_cell": {"a": 7.87, "b": 8.46, "gamma": 103.4}}}, "values": {"surface_energy_J_per_m2": 1.44, "work_function_eV": 3.02, "tensile_surface_stress_averaged_over_directions_N_per_m": -1.0, "outer_atoms_move_out_from_slab_middle_A": {"Ba": 0.1}}, "ground_state": {"method": "r²SCAN", "program": "dft", "energy_above_hull_meV_per_atom": 0, "magnetic_order": "none"}, "notes_on_the_results": {"notes": ["The cut breaks 24.7 Ba–B (3.48 Å), 18.5 Ba–Ir (3.48 Å), 6.2 Ba–Ba (3.94 Å), 6.2 Ir–B (2.11 Å) and 6.2 Ir–Ir (2.78 Å) bonds per nm², besides 3.1 Ba–B (3.64 Å) contacts, for the two new faces together.", "Another cut of this face gives 1.36 J/m²."]}, "run_times": {"this_property": ["The learned potential PET-OMat, first guess at the structure, which DFT may not use (5 atoms): 11 s on 4 vCPUs (AMD EPYC).", "The learned potential PET-OMat, screening and relaxations of candidate slabs, 3 runs (at most 112 atoms): from 33 s (1 face) to 2.4 min (12 faces) on 16 vCPUs, summing to 3.5 min.", "r²SCAN relaxation in a fixed cell, 4 runs (cell with vacuum): from 32 s (30 atoms, 49 k-points, 5 steps) to 2.6 min (60 atoms, 25 k-points, 7 steps) on 16 vCPUs (AMD EPYC), summing to 4.9 min.", "r²SCAN single point (30 atoms, 100 k-points, cell with vacuum): 69 s on 16 vCPUs (AMD EPYC).", "r²SCAN single point, 5 runs: from 18 s (10 atoms, 1,200 k-points) to 2.5 min (60 atoms, 49 k-points, cell with vacuum) on 16 vCPUs (AMD EPYC), summing to 5.1 min.", "r²SCAN single point, 2 runs (5 atoms): 73 s (3,528 k-points) and 87 s (2,352 k-points) on 4 vCPUs (AMD EPYC).", "Together these used 4.1 vCPU-hours.", "These runs were for 4 cuts of its faces together."]}}